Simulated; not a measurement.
{"formula": "Ac3NiGa2O9", "space_group": "P-3m1", "property": "electric field gradients and quadrupole couplings", "method": {"name": "r²SCAN+U (U = 2.4 eV on Ni)", "program": "our DFT code", "known_error": "In our tests on 74 crystals, none a known magnet or with a U, 83 quadrupole couplings lay typically 10% from the measured ones, but small ones can be far off, and in four salts with nearly degenerate d orbitals Fe's Mössbauer splittings were mostly 1.6 to 3 times too large."}, "notes": ["The gradients are for atoms at rest. Vzz is the tensor's principal value of largest size. A coupling is the size of eQVzz/h, for the isotope's tabulated quadrupole moment Q (Stone, IAEA, INDC(NDS)-0833, 2021). A site's number counts its element's sites in the structure's order.", "The gradient at Ni is less sure than the known error says. In our repeats of gradients over 0.3 × 10²¹ V/m² that passed our other checks, our DFT code's and VASP's sizes differed by over a quarter at 17 of 48 sites of Ni and 12 of 44 of Ir, against 4% of all others.", "We haven't compared a gradient at Ac1 and Ac2 with measurement, so the known error doesn't cover it.", "The gradients are those of the magnetic state, whose order, uneven filling of the orbitals or slight distortion can give a site a gradient or an asymmetry that the structure's symmetry forbids. Where it makes a site's atoms differ, the largest is given. An NQR line leaves out the hyperfine field of that order, which would split it.", "The values leave out spin–orbit coupling.", "The remaining notes are on the crystal's structure and ground state.", "r²SCAN+U can choose the wrong magnetic order, or give one to a crystal that really has none."], "caution": "The crystal's structure or ground state is in some doubt; see the notes after the results.", "structure": {"cell": {"a": 5.559, "c": 6.824}, "sites": [["Ni", "1a", 0, 0, 0], ["Ga", "2d", "1/3", "2/3", 0.3361], ["Ac", "1b", 0, 0, 0.5], ["Ac", "2d", "1/3", "2/3", 0.839], ["O", "3f", 0.5, 0, 0.5], ["O", "6i", 0.1674, 0.8326, 0.1663]], "relaxed_in": "r²SCAN+U (U = 2.4 eV on Ni)", "starting_structure": "a calculated one from the Alexandria database"}, "values": {"sites": {"Ni": {"Vzz_1e21_V_per_m2": 0.13, "asymmetry": 0.0, "isotope": "61Ni", "quadrupole_coupling_size_MHz": 0.49, "highest_NQR_line_MHz": 0.245}, "Ga": {"Vzz_1e21_V_per_m2": -0.42, "asymmetry": 0.0, "Vzz_axis": "along c", "isotope": "69Ga", "quadrupole_coupling_size_MHz": 1.72, "highest_NQR_line_MHz": 0.861}, "Ac1": {"Vzz_1e21_V_per_m2": -0.29, "asymmetry": 0.0}, "Ac2": {"Vzz_1e21_V_per_m2": 0.72, "asymmetry": 0.0}, "O1": {"Vzz_1e21_V_per_m2": 6.25, "asymmetry": 0.05, "isotope": "17O", "quadrupole_coupling_size_MHz": 3.87, "highest_NQR_line_MHz": 1.16}, "O2": {"Vzz_1e21_V_per_m2": 9.17, "asymmetry": 0.0, "isotope": "17O", "quadrupole_coupling_size_MHz": 5.67, "highest_NQR_line_MHz": 1.7}}}, "ground_state": {"method": "r²SCAN+U", "program": "our DFT code", "energy_above_hull_meV_per_atom": 20, "magnetic_order": "ferromagnetic"}, "notes_on_the_results": {"notes": ["By Löwdin's projections, Ga's p orbital along the axis of Vzz holds 0.46 electrons, and the two across it 0.46 each on average. These counts move charge from anions to cations, so they compare only between sites with like neighbours, and to about 0.03 electron. In our tests an imbalance of under 0.2 electron followed the gradient poorly.", "At Ni, Ac1, Ac2, O1 and O2, a coarser mesh of k-points may change the gradient by up to a quarter, or by 0.04 × 10²¹ V/m² where it is small.", "The remaining notes are on the crystal's structure and ground state.", "The Ni ions lie on a symmetry axis and, by a rough count from the net moment, may have their d level partly filled, and no run started from a Jahn–Teller distortion that alternates from ion to ion. So r²SCAN+U could have missed a gap that needs such a distortion, or an order of the orbitals or charges.", "The electrons with a U may settle in several states, and this is the lowest that a search found in this cell.", "The ground state's Fermi level lies about 0.5 eV below a gap of about 2.0 eV, with 1 hole between them for every 15 atoms.", "The crystal comes out as a metal with its U, which suits insulators: a U favours moments, and an order of charges or orbitals that would open a gap can be missed."]}, "run_times": {"this_property": ["Our DFT code, r²SCAN+U single point with electric field gradients, 2 runs (15 atoms, spin-polarised): 33 s (486 k-points) and 70 s (1,152 k-points) on 16 vCPUs (Intel Xeon).", "Our DFT code, r²SCAN+U single point (15 atoms, 486 k-points, spin-polarised): 64 s on 16 vCPUs (Intel Xeon).", "Together these used 45 vCPU-minutes."]}}